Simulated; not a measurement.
{"reaction": "NbH5 → NbH4 + H", "what": "Loss of H from niobium pentahydride as a radical, in the gas", "about": "Each species is calculated as one uncharged molecule in vacuum, in its lowest form found, whatever its form in a real solid, liquid or vapour. Molecules are chosen to fill series, and some have never been made.", "series": ["Loss of H from MH5 as a radical, in the gas", "Loss of X from NbX5 as a radical, in the gas", "Loss of H from NbHZ4 as a radical, in the gas"], "method": {"program": "The DFT code, in Gaussian basis sets, with all electrons and scalar relativity (X2C).", "structures": "Shapes, conformers and spins were searched with the learned potential OrbMol-v2. The lowest few of each spin were then relaxed in PBE0-D3(BJ), which also gave the harmonic vibrations. That used x2c-TZVPPall on C and H, and the energies' basis on other atoms.", "energies": "Single points on those structures, each with a search for lower electronic states, in x2c-TZVPPall (quadruple zeta from K on) with added diffuse functions, and with no counterpoise correction. Open shells are unrestricted, and so is a singlet where that lowers it. Each species has the spin that is lowest in ωB97M-V, which is the main method. ωB97M(2) is a double hybrid. Its second-order term can fail badly for a partly filled d shell, above all in the first row.", "CCSD(T)": "On restricted Hartree–Fock orbitals, in x2c-TZVPPall, plus MP2's change on going to x2c-QZVPPall with added diffuse functions. Hf to Hg instead have cc-pwCVTZ-PP and cc-pwCVQZ-PP, with core potentials. The valence is correlated, with any shells just under it, and the rest is frozen. It isn't extrapolated to a complete basis.", "thermal_terms": "An ideal gas at 1 bar, of rigid rotors with PBE0-D3(BJ)'s unscaled harmonic vibrations. The entropy of modes under about 100 cm⁻¹ is damped by Grimme's formula. Only one conformer counts, so entropies and free energies of floppy molecules are rough. All the methods share these terms, and the spin–orbit shift.", "charges_and_bond_orders": "Intrinsic charges and spin populations come from the DFT code's own form of intrinsic atomic orbitals, and bond orders are Wiberg–Mayer indices in similar orbitals.", "spin_orbit_coupling": "Its shift is that of self-consistent two-component PBE0, in a triple-zeta basis with spin–orbit core potentials on heavy atoms. A light degenerate radical has its first-order lowering instead, and a free F, Cl or Br atom has its hydride's shift plus that lowering (an atom's from the DFT code's built-in PBE atom)."}, "check_against_measurements": "This reaction counts as unchecked, as the check had too few cases like it. On 30 measured transition metals' bond enthalpies (nearly all to F, Cl or methyl, and none of them to Zr or Hf), ωB97M-V is off by a mean of 18 kJ/mol (4.8%), and passes the marks that were set beforehand.", "check_of_the_search": "Of 139 random reactions that were searched again, with 2.5 times the effort and other random starts, 0 of 263 species and 2 of 32 saddles came out over 4 kJ/mol lower. The largest fall in a barrier was 41 kJ/mol (13%). The reaction enthalpies moved by a mean of 0.1 kJ/mol (0.04%). That leaves out 1 whose repeat hadn't ended.", "products_less_reactants": {"enthalpy_at_298_K_kJ_per_mol": {"ωB97M-V": 228.6, "PBE0-D3(BJ)": 225.6, "r²SCAN-D4": 235.0, "ωB97M(2)": 232.3, "CCSD(T)": 237.5}, "agreement": "The 5 values agree on its sign. They span 12 kJ/mol, or 5% of ωB97M-V's.", "its_parts_kJ_per_mol": {"ωB97M-V electronic energy": 246.5, "spin–orbit shift": 0.0, "PBE0-D3(BJ) zero-point energy": -23.5, "heating to 298 K": 5.6}, "PBE0-D3(BJ)_entropy_at_298_K_J_per_mol_K": 99, "ωB97M-V_Gibbs_energy_at_1_bar_kJ_per_mol": {"298 K": 199, "500 K": 178, "700 K": 157}, "D3(BJ)_dispersion's_part_of_PBE0's_value_kJ_per_mol": 1.6}, "the_broken_bond_in_PBE0-D3(BJ)": {"ligand": "H", "distances_Å": {"Nb–H": 1.774}, "bond_order": 0.93, "relaxed_force_constant_N_per_m": 186, "ligand's_intrinsic_charge_e": -0.28, "ligand's_Bader_charge_e": -0.48, "electronic_energy_to_part_the_unrelaxed_fragments_kJ_per_mol": 297, "their_relaxation_afterwards_kJ_per_mol": {"the rest": -54, "the ligand": 0}}, "ceilings_on_the_rate": {"method": "A rough ceiling, as no path was searched: the equilibrium constant, times the rate at which the two products would rejoin if every collision of hard spheres 5 Å across did so, and at most kT/h. A barrier to rejoining, a change of spin or the need to line up makes the real rate lower, perhaps by powers of ten. It's the forward rate alone, in the high-pressure limit, so a small molecule at a reactor's pressure can be far slower, and a surface far faster. The rates aren't checked against measurements, and an error of 10 kJ/mol changes one 8-fold at 300 °C. The methods share their entropies, whose error can be tenfold too, and isn't in the spread.", "200 °C": {"log10_of_the_rate_per_s": {"ωB97M-V": -9.4, "PBE0-D3(BJ)": -9.1, "r²SCAN-D4": -10.1, "ωB97M(2)": -9.8, "CCSD(T)": -10.4}, "spread_across_methods_in_powers_of_ten": 1.3, "in_ωB97M-V": {"set_by": "the products' parting", "ΔH_kJ_per_mol": 231, "log10_of_the_prefactor_of_exp(−ΔH/RT)_per_s": 16.1}}, "300 °C": {"log10_of_the_rate_per_s": {"ωB97M-V": -5.0, "PBE0-D3(BJ)": -4.7, "r²SCAN-D4": -5.6, "ωB97M(2)": -5.3, "CCSD(T)": -5.8}, "spread_across_methods_in_powers_of_ten": 1.1, "in_ωB97M-V": {"set_by": "the products' parting", "ΔH_kJ_per_mol": 232, "log10_of_the_prefactor_of_exp(−ΔH/RT)_per_s": 16.2}}, "400 °C": {"log10_of_the_rate_per_s": {"ωB97M-V": -1.9, "PBE0-D3(BJ)": -1.7, "r²SCAN-D4": -2.4, "ωB97M(2)": -2.2, "CCSD(T)": -2.6}, "spread_across_methods_in_powers_of_ten": 0.9, "in_ωB97M-V": {"set_by": "the products' parting", "ΔH_kJ_per_mol": 233, "log10_of_the_prefactor_of_exp(−ΔH/RT)_per_s": 16.2}}}, "species": [{"species": "NbH5", "name": "niobium pentahydride", "formula": "H5Nb", "spin": "singlet", "starts_relaxed": {"by the learned potential": 16, "by DFT, until clearly higher": 4}, "in_PBE0-D3(BJ)": {"bonds_to_the_centre": [{"ligand": "H", "count": 2, "distances_Å": {"Nb–H": 1.712}, "bond_order": 0.89, "relaxed_force_constant_N_per_m": 194, "ligand's_intrinsic_charge_e": -0.13}, {"ligand": "H", "count": 2, "distances_Å": {"Nb–H": 1.748}, "bond_order": 0.91, "relaxed_force_constant_N_per_m": 180, "ligand's_intrinsic_charge_e": -0.22}, {"ligand": "H", "count": 1, "distances_Å": {"Nb–H": 1.774}, "bond_order": 0.93, "relaxed_force_constant_N_per_m": 186, "ligand's_intrinsic_charge_e": -0.28}], "angles_degrees": {"H–Nb–H": [64, 70, 105, 116, 118, 120]}, "centre's_charge_e": {"intrinsic": 0.98, "Bader": 1.91}, "dipole_moment_D": 1.55, "highest_filled_level_eV": -8.3, "orbital_gap_eV": 5.17, "zero_point_energy_kJ_per_mol": 82.9, "entropy_at_298_K_J_per_mol_K": 260, "strongest_harmonic_infrared_bands_[cm⁻¹,km/mol]": [[334, 157], [1785, 417], [1809, 137], [1849, 218], [1894, 209]], "atoms_Å": "Nb 0.000 0.000 0.000; H 1.439 0.536 0.756; H -0.147 0.092 -1.740; H -0.198 1.643 0.564; H -0.902 -1.277 0.839; H 1.471 -0.467 -0.742"}}, {"species": "NbH4", "name": "niobium tetrahydride", "formula": "H4Nb", "spin": "doublet", "⟨S²⟩_in_ωB97M-V": 0.755, "starts_relaxed": {"by the learned potential": 16, "by DFT, until clearly higher": 6}, "in_PBE0-D3(BJ)": {"bonds_to_the_centre": [{"ligand": "H", "count": 4, "distances_Å": {"Nb–H": 1.758}, "bond_order": 0.93, "relaxed_force_constant_N_per_m": 191, "ligand's_intrinsic_charge_e": -0.26}], "angles_degrees": {"H–Nb–H": [106, 111]}, "centre's_charge_e": {"intrinsic": 1.02, "Bader": 1.82}, "centre's_intrinsic_spin_population": 1.13, "dipole_moment_D": 0.01, "highest_filled_level_eV": -6.32, "orbital_gap_eV": 3.0, "zero_point_energy_kJ_per_mol": 59.4, "entropy_at_298_K_J_per_mol_K": 244, "strongest_harmonic_infrared_bands_[cm⁻¹,km/mol]": [[417, 186], [519, 380], [1792, 712], [1809, 436]], "atoms_Å": "Nb 0.000 0.000 0.000; H -0.169 1.401 -1.050; H -0.877 0.226 1.507; H 1.681 -0.255 0.448; H -0.632 -1.369 -0.905"}}, {"species": "H", "name": "hydrogen atom", "formula": "H", "smiles": "[H]", "spin": "doublet", "⟨S²⟩_in_ωB97M-V": 0.75}], "run_times": ["search over shapes, conformers and spins, with the learned potential OrbMol-v2, 2 runs (5 to 6 atoms): 13 to 19 s each on 4 vCPUs (AMD EPYC).", "PBE0-D3(BJ) relaxations and vibrations, in the DFT code, 3 runs (1 to 6 atoms): 4 to 379 s each on 4 vCPUs (AMD EPYC, Intel Xeon).", "single points in four functionals, with PBE0's charges and bond orders, in the DFT code, 3 runs (1 to 6 atoms): 7 to 120 s each on 4 vCPUs (AMD EPYC, Intel Xeon).", "PBE0 single points without and with spin–orbit coupling, in the DFT code, 3 runs (1 to 6 atoms): 3 to 27 s each on 4 vCPUs (AMD EPYC).", "CCSD(T) in a triple-zeta basis, and MP2 in a quadruple-zeta one, in the DFT code, 3 runs (1 to 6 atoms): 2 to 49 s each on 4 vCPUs (AMD EPYC).", "PBE0-D3(BJ) single points of the two unrelaxed fragments, in the DFT code (5 atoms): 8 s on 4 vCPUs (AMD EPYC)."]}